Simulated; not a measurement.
{"formula": "PrBi", "space_group": "Fm-3m", "property": "optical response and colour of a metal", "method": {"name": "r²SCAN+rVV10", "program": "our DFT code", "known_error": "In our tests on 21 metals, its reflectance near 633 nm missed the measured one by 4 percentage points in the median, but by 19 to 28 in copper, TiN and AuAl₂, and in an earlier test by 38 in VN."}, "notes": ["The spectrum is that of independent particles, without local fields or spin–orbit coupling. The free electrons' damping isn't calculated, but taken as 0.1 eV. The transitions between bands are smeared by 0.1 eV, and their lifetimes, which would smooth peaks and dips, are left out.", "A reflectance is a flat surface's at normal incidence, and the colour is that of its mirror reflection in daylight. They and ε are means over polarisations. The film is free-standing and has that mean ε, and the sunlight is AM1.5G. The sphere is far smaller than the wavelength, and a value for a range is a mean over photon energy. The dip is the lowest clear local minimum from 390 to 750 nm, and its place is only rough.", "The 4f electrons of Pr are held in the core, so every transition from or to them is missing.", "The lowest plasmon is taken as the first energy at which ε₁ rises through zero with an ε₂ under 2, or under 5 if that zero is sharp. The strongest peak of energy loss can lie far higher. Over 8 eV ε₁ often grazes zero, so the plasmon can be many eV wide, and another zero could have counted. Its energy hasn't been tested against measurement.", "The remaining notes are on the crystal's structure and ground state.", "Pr is calculated as trivalent, with its 4f electrons held in the core, so their moment and levels are left out. Its PAW file is pslibrary's, regenerated with an added f projector that was set by agreement with VASP.", "The ground state's values with spin–orbit coupling are our DFT code's without it, plus the changes that VASP finds in r²SCAN, since our DFT code can't add it with our PAW files that hold 4f electrons in the core."], "structure": {"cell": {"a": 6.521}, "sites": [["Pr", "4a", 0, 0, 0], ["Bi", "4b", 0.5, 0.5, 0.5]], "relaxed_in": "r²SCAN+rVV10", "starting_structure": "a measured one from the Crystallography Open Database"}, "values": {"unscreened_plasma_energy_of_free_electrons_eV": 2.24, "lowest_plasmon_eV": 12.36, "interband_onset_eV": null, "reflectance_percent": {"450 nm": 41, "550 nm": 40, "633 nm": 40, "650 nm": 40}, "permittivity_at_633_nm": {"ε1": 9.0, "ε2": 12}, "dip_in_reflectance": {"wavelength_nm": 650, "reflectance_percent": 40}, "interband_ε2": {"0.5 eV": 4.3, "0.75 eV": 13, "1 eV": 17, "1.25 eV": 14, "1.5 eV": 13, "2 eV": 12, "3 eV": 13, "5 eV": 9.3}, "colour_CIELAB": {"L*": 69, "a*": 0, "b*": -1, "C*": 1}, "sunlight_absorbed_by_an_opaque_piece_percent": 58, "daylight_through_a_10_nm_film_percent": 33, "absorption_of_a_small_sphere_in_water_um2_per_um3": {"400 to 700 nm": 12, "700 to 1350 nm": 5.5}, "mean_interband_ε2_from_800_to_2500_nm": 13}, "ground_state": {"method": "r²SCAN+rVV10", "program": "our DFT code", "energy_above_hull_meV_per_atom": 0, "magnetic_order_without_4f_moments": "none"}, "notes_on_the_results": {"notes": ["The mean ε₁ first rises through zero at 0.46 eV, but with an ε₂ of 9.2 that is too damped to count as a plasmon. The lowest zero that is sharp, or has little loss, is the plasmon at 12.36 eV.", "Up to 8 eV, the mean ε₂ of the transitions between bands has local peaks of 18 at 1.0 eV, 14 at 3.2 eV and 8.3 at 6.3 eV. It is already over 1 at 0.3 eV, the lowest energy that is looked at, so no onset is given. A clear window, in which it stays under 1 just above the plasmon, is looked for only where the plasmon lies under 5 eV.", "The absorption of a small sphere of it in water has no strong, clear peak between 0.5 and 5 eV, but rises to 57 μm² per μm³ by 5 eV. The sphere's plasmon needs ε₁ near −3.5 and a small ε₂."]}, "run_times": {"this_property": ["Our DFT code, r²SCAN+rVV10 single point with independent-particle optics (2 atoms, 1,024 k-points, 25 empty bands): 34 s on 4 vCPUs (AMD EPYC)."]}}